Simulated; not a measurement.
{"formula": "KCaZnF6", "space_group": "Imma", "property": "electric field gradients and quadrupole couplings", "method": {"name": "r²SCAN", "program": "dft", "known_error": "In our tests on 74 crystals, none a known magnet or with a U, 83 quadrupole couplings lay typically 10% from the measured ones, but small ones can be far off, and in four salts with nearly degenerate d orbitals Fe's Mössbauer splittings were mostly 1.6 to 3 times too large."}, "notes": ["The gradients are for atoms at rest. Vzz is the tensor's principal value of largest size. A coupling is the size of eQVzz/h, for the isotope's tabulated quadrupole moment Q (Stone, IAEA, INDC(NDS)-0833, 2021). A site's number counts its element's sites in the structure's order.", "The gradients are those of the magnetic state, whose order, uneven filling of the orbitals or slight distortion can give a site a gradient or an asymmetry that the structure's symmetry forbids. Where it makes a site's atoms differ, the largest is given. An NQR line leaves out the hyperfine field of that order, which would split it.", "The remaining notes are on the crystal's structure and ground state.", "r²SCAN can choose the wrong magnetic order, or give one to a crystal that really has none."], "caution": "Some of these results are doubtful; see the notes after them.", "values": {"sites": {"K": {"Vzz_1e21_V_per_m2": 1.33, "asymmetry": 0.19, "isotope": "39K", "quadrupole_coupling_size_MHz": 1.94, "highest_NQR_line_MHz": 0.976}, "Ca": {"Vzz_1e21_V_per_m2": -4.69, "asymmetry": 0.09, "isotope": "43Ca", "quadrupole_coupling_size_MHz": 4.63, "highest_NQR_line_MHz": 0.991}, "Zn": {"Vzz_1e21_V_per_m2": -8.02, "asymmetry": 0.02, "Vzz_axis": "towards a neighbouring F", "isotope": "67Zn", "quadrupole_coupling_size_MHz": 23.7, "highest_NQR_line_MHz": 7.1}, "F1": {"Vzz_1e21_V_per_m2": 2.92, "asymmetry": 0.81}, "F2": {"Vzz_1e21_V_per_m2": 0.63, "asymmetry": 0.49}, "F3": {"Vzz_1e21_V_per_m2": 15.5, "asymmetry": 0.15}}}, "structure": {"cell": {"a": 7.275, "b": 7.465, "c": 9.665}, "sites": [["K", "4e", 0, 0.25, 0.6542], ["Ca", "4c", 0.25, 0.25, 0.25], ["Zn", "4a", 0, 0, 0], ["F", "4e", 0, 0.25, 0.0861], ["F", "4e", 0, 0.25, 0.3792], ["F", "16j", 0.1816, 0.0401, 0.8666]], "relaxed_in": "r²SCAN", "starting_structure": "a calculated one from the Alexandria database"}, "ground_state": {"method": "r²SCAN", "program": "dft", "energy_above_hull_meV_per_atom": 43, "magnetic_order": "antiferromagnetic"}, "notes_on_the_results": {"notes": ["Among the atoms of Zn, Vzz lies along 2 different directions.", "Where the asymmetry is near 1, Vzz's sign and axis say little.", "The remaining notes are on the crystal's structure and ground state.", "Where a spin is spread over several atoms, as here, the gap in r²SCAN was typically about half of HSE06's in our tests."]}, "run_times": {"this_property": ["r²SCAN single point with electric field gradients (18 atoms, 144 k-points, spin-polarised): 23 s on 16 vCPUs (Intel Xeon)."]}}